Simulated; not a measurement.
{"reaction": "[Ca(C₆H₅O₂)(H₂O)₅]⁺ + H₂O ⇌ [Ca(C₆H₄O₂)(H₂O)₆] + H⁺", "what": "Loss of a proton from Ca(II) with 1 × catecholate, at a net charge of +1", "ligand": {"name": "catecholate", "as_a_neutral_molecule": "C₆H₆O₂", "SMILES_without_its_movable_protons,_and_with_its_donors_numbered": "[O-:1]c1ccccc1[O-:2]"}, "about": "An equilibrium in water at 25 °C and infinite dilution, of the sort that decides what wet etches, cleans and polishes dissolve and keep in solution. A complex here has one central atom, and is given in its lowest form found, with whatever number of bound waters that has. Ions and ligands are crossed to fill series, so many of these species would really precipitate, polymerise or react further, or form too slowly to be seen, and none of that is considered.", "series": ["Loss of a proton from M(II) with 1 × catecholate, at a net charge of +1", "Loss of a proton from Ca(II) with 1 × L, at a net charge of +1", "Loss of a proton from Ca(II) with n × catecholate, at a net charge of +3 − 2n", "Loss of a proton from Ca(II) with 1 × catecholate, at a net charge of q"], "method": {"solvent": "There are two models of the water, both inside a continuum. The fuller one gives each solute 12 explicit outer waters, beyond any that are bound to its centre. The other has no outer waters. The continuum has no hydrogen bonds, and hydrates small or highly charged ions too weakly, so without outer waters a reaction that neutralises charge is often too favourable by many powers of ten.", "structures": "The learned potential OrbMol-v2, with a cheap continuum and corrections from DFT, searched the number of bound waters, the donors, the protons' places, the shape and the conformation. The lowest forms were then relaxed in B3LYP-D4 by PySCF, in C-PCM water with SMD's radii, with def2-SVP on H to F, def2-TZVP on heavier atoms (less the main groups' f functions), and diffuse functions on N, chalcogens and halogens. They were ranked by their free energy in ωB97M-V, the main method, less 8 kJ/mol for each bound water, which is our estimate of its gain from outer waters. The lowest was given outer waters, as were any close second and any likely form with one or two more bound waters, which may last only among outer ones. The lowest of those was then taken, by that method and the potential's vibrations, or by DFT's own where those were in doubt. It's used in every method. The model with no outer waters uses the form from which that cluster was begun, which needn't be its own lowest. Except under its clusters, a species is described below as it is with no outer waters.", "outer_waters": "The learned potential searched about 250 arrangements of the outer waters on that form, and B3LYP-D4 relaxed the whole of the likeliest cluster in which the solute keeps its protons and ligands. Its vibrations are from one-sided differences of DFT's forces, less the potential's estimate of their anharmonic error. A solute X has the chemical potential of X(H₂O)₁₂, less that of (H₂O)₁₂ at a twelfth of the liquid's concentration. One minimum so stands for the liquid's many arrangements. Bound waters may come off as it relaxes, which leaves more than 12 outer ones, and those further ones are subtracted at water's own chemical potential. The solute's conformation isn't searched again among the waters, so it may keep an inner hydrogen bond that they would really open. A free ligand, or an ion with only water's ligands, usually has the mean of two or three independent searches. Any CCSD(T) value with outer waters is ωB97M-V's, plus what CCSD(T) changes in the reaction without them, in which each proton is for this counted as H₃O⁺ less H₂O. There is none if a species has another form among the waters.", "free_energies": "All methods share the terms for nuclear motion: a rigid rotor with B3LYP-D4's unscaled harmonic vibrations, from differences of its forces, with Grimme's free-rotor entropy for modes under about 100 cm⁻¹. Small imaginary wavenumbers, which waters' nearly free turns often give, count as real. The terms include the spin's multiplicity and the symmetry number, which for a complex and its clusters is that of its donors on the nearest ideal polyhedron, halved if it's chiral and its ligand isn't. A linear complex has the whole molecule's, if that is larger. Other forms, conformers and orbital degeneracy aren't counted. Solutes are at 1 mol/L, and water is the pure liquid.", "energies": "Final energies are single points by PySCF, in the def2-TZVPD basis with density fitting, in SMD's continuum of water at 25 °C, with SMD18's radii for Br and I and at least 2 Å for each metal. Elements past Kr have def2's scalar-relativistic core potentials, and there is no other relativity, no spin–orbit coupling and no counterpoise correction. The second continuum is C-PCM, with 1.2 times the van der Waals radii (1.32 Å for H, and at least 2.4 Å for metals) and no surface tensions. The values in a vacuum are on the same structures. There most ions with two or more negative charges don't bind their last electrons, which only the basis holds in.", "water": "With outer waters, a water molecule's chemical potential is the step from (H₂O)₁₂ to (H₂O)₁₃, by the means of about 16 searches of each. Without them, it's that of one molecule in the continuum, at 55.34 mol/L.", "protons": "With outer waters, the proton's chemical potential is calculated, as the step from (H₂O)₁₂ to H⁺(H₂O)₁₂. Without them it isn't calculated: its hydration free energy is −1112.5 kJ/mol, which Tissandier and colleagues derived from measurements (as given by Kelly, Cramer and Truhlar, J. Phys. Chem. B 111, 408).", "properties": "Charges, spins and Wiberg's bond orders are of ωB97M-V's orbitals in SMD, in intrinsic atomic orbitals that are built on the free atoms' Hartree–Fock orbitals. The frontier levels are that calculation's too, where the lowest empty one is often a diffuse state, and the dipole is about the centre of mass.", "tests": "Of 464 species that were searched again with twice the starts, 13 came out over 14 kJ/mol lower with outer waters, which is 2.5 powers of ten in a constant, and 13 as much higher. The largest fall was 25 kJ/mol. Of 925 searches of outer waters on ions that had several, 1 ended over 25 kJ/mol above their middle one, or the lower of two. Such a stray is left out, but wouldn't be noticed in a complex with a ligand, which nearly always has only one. In 189 reactions with no outer waters, ωB97M-V/def2-QZVPPD was 2.9 kJ/mol from the main method on average (4.2% of their free energies' mean size). In 189 reactions with no outer waters, ωB97M-V by Psi4 was 0.9 kJ/mol from the main method on average (1.3% of their free energies' mean size).", "runs": "The runs below include those on rival forms, whose warnings needn't apply to the forms that are used."}, "results": [{"model": "with 12 outer waters", "equation": "[Ca(C₆H₅O₂)(H₂O)₅]⁺ + H₂O ⇌ [Ca(C₆H₄O₂)(H₂O)₆] + H⁺", "known_error": "Against 183 pKa values of complexes and oxoacids that were measured, or follow from measured constants, ωB97M-V's values with 12 outer waters were 1.6 powers of ten off on average (26% of their mean size), with a mean error of −0.3. The other methods' average misses were: PBE0-D3(BJ) 2.2, r²SCAN-D4 2.6, CCSD(T) 2.1 (on 81). Between like-charged cases that differ only in the ion or the ligand, the 1548 changes were off by 55% of their measured mean size, and 90% of the 1221 of a power of ten or more had the right sign. Within one oxidation state, the 563 changes were off by 80% of their measured mean size, and 85% of the 362 of a power of ten or more had the right sign. The check of ωB97M-V, whose marks were 2 powers of ten, 50% and 85%, was missed. For the 50 with this case's charges, the mean error was −0.1, with a standard deviation of 2.5. For the 6 with this ion, the mean error was −1.4, with a standard deviation of 2.6. Too few have this ligand to give an error for those.", "scatter": "Independent searches of one solute's outer waters scatter by about 6 kJ/mol, which here is a standard deviation of about 1.4 in the value.", "pKa": {"ωB97M-V": 9.6, "PBE0-D3(BJ)": 8.7, "r²SCAN-D4": 7.4}, "agreement": "The 3 methods agree in sign, and span 2.2, or 23% of ωB97M-V's value. They share the structures and the model of the water, whose errors aren't in that spread."}, {"model": "with no outer waters", "equation": "[Ca(C₆H₅O₂)(H₂O)₅]⁺ + H₂O ⇌ [Ca(C₆H₄O₂)(H₂O)₆] + H⁺", "known_error": "Against 184 pKa values of complexes and oxoacids that were measured, or follow from measured constants, ωB97M-V's values with no outer waters were 3.7 powers of ten off on average (61% of their mean size), with a mean error of −1.6. The other methods' average misses were: PBE0-D3(BJ) 3.7, r²SCAN-D4 3.6, LC-ωPBE-D3(BJ) 3.8, CCSD(T) 4.3 (on 98). Between like-charged cases that differ only in the ion or the ligand, the 1583 changes were off by 91% of their measured mean size, and 87% of the 1256 of a power of ten or more had the right sign. Within one oxidation state, the 564 changes were off by 118% of their measured mean size, and 85% of the 363 of a power of ten or more had the right sign. The check of ωB97M-V, whose marks were 2 powers of ten, 50% and 85%, was missed. For the 50 with this case's charges, the mean error was −2.6, with a standard deviation of 3.1. For the 6 with this ion, the mean error was −0.5, with a standard deviation of 2.7. Too few have this ligand to give an error for those.", "pKa": {"ωB97M-V": 13.2, "PBE0-D3(BJ)": 13.8, "r²SCAN-D4": 11.8, "LC-ωPBE-D3(BJ)": 16.0}, "agreement": "The 4 methods agree in sign, and span 4.2, or 32% of ωB97M-V's value. They share the structures and the model of the water, whose errors aren't in that spread.", "in_another_continuum": {"ωB97M-V in C-PCM": 12.7}}], "free_energy's_parts_kJ_per_mol": {"ωB97M-V energy in a vacuum": 1069.1, "ωB97M-V SMD solvation": 126.3, "the protons' cited hydration": -1112.5, "B3LYP-D4 nuclear motion, with spin and symmetry": -7.6, "total with no outer waters": 75.3, "ωB97M-V change to the model with outer waters": -20.4, "total with 12 outer waters": 54.9}, "species": [{"species": "[Ca(C₆H₅O₂)(H₂O)₅]⁺", "spin": "singlet", "coordination_number": 7, "shape": "pentagonal bipyramidal", "opposite_each_other": ["H₂O and H₂O", "H₂O and phenolic OH of C₆H₅O₂"], "bonds_to_the_centre": [{"donor": "phenolic O of C₆H₅O₂", "B3LYP-D4_lengths_Å": [2.318], "ωB97M-V_bond_orders": [0.07]}, {"donor": "phenolic OH of C₆H₅O₂", "B3LYP-D4_lengths_Å": [2.453], "ωB97M-V_bond_orders": [0.05]}, {"donor": "H₂O", "B3LYP-D4_lengths_Å": [2.394, 2.395, 2.415, 2.452, 2.474], "ωB97M-V_bond_orders": [0.07, 0.07, 0.06, 0.06, 0.05]}], "ωB97M-V_charges_e": {"Ca": 1.77, "C₆H₅O₂": -0.9, "H₂O, on average": 0.03}, "the_ligands'_movable_protons_are_on": {"phenolic O, bound to the centre": 1}, "most_positive_proton": {"on": "O", "ωB97M-V_charge_e": 0.43, "B3LYP-D4_bond_length_Å": 0.97}, "ωB97M-V_levels_eV": {"highest filled": -7.622, "lowest empty": 0.404}, "ωB97M-V_dipole_D": 17.72, "ωB97M-V_SMD_solvation_energy_kJ_per_mol": -327.1, "B3LYP-D4_zero_point_energy_kJ_per_mol": 563.9, "symmetry_number": 1, "searched": {"relaxations by the learned potential": 176, "constitutions ranked by DFT": 22, "forms that DFT began to relax": 9}, "other_forms": [{"form": "[Ca(C₆H₅O₂)(H₂O)₆]⁺", "spin": "singlet", "shape": "dodecahedral", "donors": {"phenolic OH of C₆H₅O₂": 1, "phenolic O of C₆H₅O₂": 1, "H₂O": 6}, "the_ligands'_movable_protons_are_on": {"phenolic O, bound to the centre": 1}, "free_energy_above_it_with_no_outer_waters_kJ_per_mol": {"ωB97M-V": 5.3, "PBE0-D3(BJ)": 6.7, "r²SCAN-D4": 2.1, "LC-ωPBE-D3(BJ)": 9.4}}, {"form": "[Ca(C₆H₅O₂)(H₂O)₄]⁺", "spin": "singlet", "shape": "octahedral", "donors": {"phenolic O of C₆H₅O₂": 1, "phenolic OH of C₆H₅O₂": 1, "H₂O": 4}, "the_ligands'_movable_protons_are_on": {"phenolic O, bound to the centre": 1}, "free_energy_above_it_with_no_outer_waters_kJ_per_mol": {"ωB97M-V": 7.2, "PBE0-D3(BJ)": 4.3, "r²SCAN-D4": 9.7, "LC-ωPBE-D3(BJ)": 2.2}}], "B3LYP-D4_harmonic_wavenumbers_cm⁻¹": "62i 12i 21 35 52 58 62 69 77 78 96 100 103 118 123 135 148 157 181 191 207 215 224 245 252 282 292 303 309 345 345 364 374 380 404 404 467 492 539 579 580 604 751 760 789 868 873 942 987 1046 1102 1144 1159 1237 1282 1322 1380 1484 1525 1548 1570 1578 1580 1580 1616 1645 3164 3170 3179 3194 3647 3767 3768 3769 3776 3778 3825 3841 3846 3846 3859", "B3LYP-D4_atoms_Å": "Ca 0.000 0.000 0.000; O -2.202 0.717 0.105; C -2.729 1.498 -0.820; C -4.070 1.938 -0.820; C -4.566 2.765 -1.837; C -3.740 3.180 -2.886; C -2.400 2.761 -2.913; C -1.917 1.942 -1.901; O -0.610 1.486 -1.854; H -4.718 1.614 -0.001; H -5.611 3.086 -1.805; H -4.126 3.824 -3.680; H -1.728 3.068 -3.721; O 2.120 0.346 -1.183; O 0.757 1.868 1.291; O -1.264 -1.050 1.849; O -0.438 -1.792 -1.527; O 1.561 -1.478 1.099; H 2.260 -0.027 -2.067; H 2.490 -1.616 0.859; H -2.046 -0.494 1.664; H -1.201 -1.808 -2.126; H 0.178 2.599 1.557; H -1.074 -0.939 2.793; H -0.085 1.815 -2.600; H 2.501 1.237 -1.226; H 1.487 1.871 1.930; H -0.212 -2.722 -1.371; H 1.380 -2.096 1.823", "forms_compared_with_outer_waters": {"about": "Each is from its own search, and as DFT left it. Their free energies are by ωB97M-V and the learned potential's vibrations, and are unsure by about 10 kJ/mol. ", "forms": [{"form": "[Ca(C₆H₅O₂)(H₂O)₅]⁺", "spin": "singlet", "shape": "capped trigonal prismatic", "donors": {"phenolic O of C₆H₅O₂": 1, "phenolic OH of C₆H₅O₂": 1, "H₂O": 5}, "the_ligands'_movable_protons_are_on": {"phenolic O, bound to the centre": 1}, "free_energy_kJ_per_mol": 0}, {"form": "[Ca(C₆H₅O₂)(H₂O)₆]⁺", "spin": "singlet", "shape": "dodecahedral", "donors": {"phenolic OH of C₆H₅O₂": 1, "phenolic O of C₆H₅O₂": 1, "H₂O": 6}, "the_ligands'_movable_protons_are_on": {"phenolic O, bound to the centre": 1}, "free_energy_kJ_per_mol": 6}]}, "its_clusters_with_outer_waters": [{"hydrogen_bonds_given_to_the_outer_waters": 11, "hydrogen_bonds_taken_from_them": 6, "ωB97M-V_charge_on_them_e": 0.29, "B3LYP-D4_bonds_to_the_centre_Å": {"phenolic O of C₆H₅O₂": [2.389], "phenolic OH of C₆H₅O₂": [2.446], "H₂O": [2.422, 2.431, 2.451, 2.488, 2.491]}, "ωB97M-V_chemical_potential_less_that_with_no_outer_waters_kJ_per_mol": -15.3}], "the_first_cluster's_B3LYP-D4_atoms_Å": "Ca 0.000 0.000 0.000; O -2.364 0.309 -0.145; C -2.879 1.152 -1.049; C -4.257 1.398 -1.175; C -4.747 2.290 -2.138; C -3.866 2.953 -2.996; C -2.485 2.725 -2.888; C -2.003 1.837 -1.928; O -0.673 1.567 -1.753; H -4.941 0.872 -0.502; H -5.824 2.463 -2.216; H -4.242 3.649 -3.750; H -1.779 3.237 -3.547; O 2.123 0.348 -1.250; O 0.789 2.053 1.013; O -0.776 -0.559 2.235; O -0.326 -1.684 -1.751; O 1.661 -1.613 0.918; H 2.019 0.022 -2.173; H 2.553 -1.216 0.965; H -1.580 -0.062 2.493; H -1.257 -2.003 -1.681; H 0.062 2.547 1.473; H -0.141 -0.443 2.978; H -0.100 1.983 -2.455; H 2.257 1.322 -1.331; H 1.491 1.888 1.685; H 0.255 -2.470 -1.607; H 1.547 -2.097 1.776; O 1.174 -0.274 4.187; H 1.020 0.106 5.064; H 1.838 0.307 3.740; O -2.987 1.094 2.250; H -2.885 0.771 1.299; H -3.924 1.016 2.479; O 4.070 -0.036 0.539; H 3.490 0.016 -0.265; H 4.802 -0.634 0.325; O 1.216 -0.426 -3.728; H 1.640 -1.083 -4.301; H 0.534 -0.918 -3.216; O 1.076 2.460 -3.549; H 1.705 2.735 -2.850; H 1.315 1.537 -3.769; O 2.358 3.090 -1.088; H 1.744 2.937 -0.335; H 3.259 3.066 -0.686; O 2.850 1.257 2.676; H 3.385 0.764 2.014; H 3.450 1.906 3.073; O 1.522 -3.567 -1.021; H 1.719 -2.919 -0.303; H 2.307 -3.567 -1.589; O 1.394 -2.857 3.332; H 1.379 -2.000 3.819; H 2.210 -3.298 3.611; O -1.358 3.294 2.128; H -1.218 3.658 3.015; H -2.016 2.565 2.249; O 4.846 2.673 0.059; H 5.005 3.140 0.893; H 4.681 1.740 0.318; O -2.979 -2.102 -1.140; H -3.096 -2.765 -0.443; H -2.847 -1.237 -0.661"}, {"species": "[Ca(C₆H₄O₂)(H₂O)₆]", "spin": "singlet", "coordination_number": 7, "shape": "capped octahedral", "opposite_each_other": ["H₂O and H₂O", "H₂O and H₂O", "H₂O and phenolic O of C₆H₄O₂"], "bonds_to_the_centre": [{"donor": "phenolic O of C₆H₄O₂", "B3LYP-D4_lengths_Å": [2.274], "ωB97M-V_bond_orders": [0.07]}, {"donor": "H₂O", "B3LYP-D4_lengths_Å": [2.415, 2.416, 2.421, 2.439, 2.45, 2.612], "ωB97M-V_bond_orders": [0.06, 0.06, 0.06, 0.06, 0.06, 0.04]}], "ωB97M-V_charges_e": {"Ca": 1.77, "C₆H₄O₂": -1.59, "H₂O, on average": -0.03}, "most_positive_proton": {"on": "O", "ωB97M-V_charge_e": 0.428, "B3LYP-D4_bond_length_Å": 0.97}, "ωB97M-V_levels_eV": {"highest filled": -7.034, "lowest empty": 0.487}, "ωB97M-V_dipole_D": 22.95, "ωB97M-V_SMD_solvation_energy_kJ_per_mol": -231.7, "B3LYP-D4_zero_point_energy_kJ_per_mol": 598.9, "symmetry_number": 1, "searched": {"relaxations by the learned potential": 352, "constitutions ranked by DFT": 54, "forms that DFT began to relax": 12}, "other_forms": [{"form": "[Ca(C₆H₄O₂)(H₂O)₇]", "spin": "singlet", "shape": "square antiprismatic", "donors": {"phenolic O of C₆H₄O₂": 1, "H₂O": 7}, "free_energy_above_it_with_no_outer_waters_kJ_per_mol": {"ωB97M-V": 5.5, "PBE0-D3(BJ)": 7.0, "r²SCAN-D4": 2.2, "LC-ωPBE-D3(BJ)": 8.9}}, {"form": "[Ca(C₆H₄O₂)(H₂O)₅]", "spin": "singlet", "shape": "capped trigonal prismatic", "donors": {"phenolic O of C₆H₄O₂": 2, "H₂O": 5}, "free_energy_above_it_with_no_outer_waters_kJ_per_mol": {"ωB97M-V": 2.9, "PBE0-D3(BJ)": 6.5, "r²SCAN-D4": 9.2, "LC-ωPBE-D3(BJ)": 3.3}}], "B3LYP-D4_harmonic_wavenumbers_cm⁻¹": "19 37 39 52 64 72 80 97 101 104 107 119 124 134 151 164 176 178 199 206 215 220 243 250 264 277 288 293 323 330 348 353 363 368 383 398 438 483 527 572 580 605 611 613 753 758 793 861 863 893 933 956 971 1050 1055 1106 1139 1225 1277 1302 1329 1460 1511 1572 1576 1577 1578 1598 1605 1616 1630 2668 2780 3148 3152 3165 3178 3181 3767 3768 3771 3820 3820 3821 3844 3847 3850", "B3LYP-D4_atoms_Å": "Ca 0.000 0.000 0.000; O 2.479 -1.251 -2.146; C 2.887 -2.306 -1.424; C 3.906 -3.156 -1.892; C 4.353 -4.266 -1.157; C 3.774 -4.546 0.082; C 2.756 -3.714 0.573; C 2.289 -2.595 -0.143; O 1.323 -1.818 0.342; H 4.352 -2.926 -2.865; H 5.149 -4.901 -1.558; H 4.107 -5.405 0.672; H 2.295 -3.924 1.544; O -0.326 -1.312 2.236; O -0.946 1.955 -1.134; O -2.321 -0.671 0.051; O 2.110 0.899 -0.774; O 0.175 1.684 1.723; O -0.057 -0.829 -2.293; H 0.428 -1.768 1.765; H 0.056 -0.943 3.046; H -1.667 2.472 -0.743; H -1.168 1.886 -2.076; H -2.632 -1.399 0.611; H -2.900 -0.677 -0.727; H 2.370 0.089 -1.340; H 2.155 1.667 -1.362; H 0.260 2.635 1.555; H -0.216 1.611 2.607; H 0.929 -1.097 -2.316; H -0.557 -1.639 -2.472", "forms_compared_with_outer_waters": {"about": "Each is from its own search, and as DFT left it. Their free energies are by ωB97M-V and the learned potential's vibrations, and are unsure by about 10 kJ/mol. ", "forms": [{"form": "[Ca(C₆H₄O₂)(H₂O)₆]", "spin": "singlet", "shape": "capped trigonal prismatic", "donors": {"phenolic O of C₆H₄O₂": 1, "H₂O": 6}, "free_energy_kJ_per_mol": 0}, {"form": "[Ca(C₆H₄O₂)(H₂O)₆]", "spin": "singlet", "shape": "pentagonal bipyramidal", "donors": {"phenolic O of C₆H₄O₂": 1, "H₂O": 6}, "free_energy_kJ_per_mol": 12}]}, "its_clusters_with_outer_waters": [{"hydrogen_bonds_given_to_the_outer_waters": 7, "hydrogen_bonds_taken_from_them": 5, "ωB97M-V_charge_on_them_e": -0.02, "B3LYP-D4_bonds_to_the_centre_Å": {"phenolic O of C₆H₄O₂": [2.326], "H₂O": [2.413, 2.416, 2.419, 2.426, 2.484, 2.553]}, "ωB97M-V_chemical_potential_less_that_with_no_outer_waters_kJ_per_mol": -33.7}], "the_first_cluster's_B3LYP-D4_atoms_Å": "Ca 0.000 0.000 0.000; O 3.201 -0.652 -1.829; C 3.265 -1.917 -1.362; C 4.047 -2.882 -2.019; C 4.074 -4.222 -1.608; C 3.303 -4.618 -0.513; C 2.533 -3.667 0.172; C 2.502 -2.311 -0.211; O 1.782 -1.418 0.471; H 4.633 -2.562 -2.885; H 4.689 -4.946 -2.149; H 3.301 -5.660 -0.181; H 1.934 -3.961 1.040; O -0.181 -1.195 2.249; O -1.612 1.423 -1.109; O -1.670 -1.734 -0.302; O 1.903 1.313 -0.702; O -0.164 1.830 1.564; O 0.465 -0.752 -2.321; H 0.623 -1.621 1.866; H 0.170 -0.606 2.950; H -1.828 2.320 -0.760; H -1.417 1.545 -2.061; H -2.190 -2.098 0.431; H -2.234 -1.818 -1.085; H 2.452 0.580 -1.121; H 1.745 1.997 -1.390; H 0.166 2.672 1.174; H 0.346 1.669 2.388; H 1.448 -0.671 -2.312; H 0.316 -1.719 -2.474; O 1.209 0.780 3.707; H 1.423 1.037 4.616; H 2.058 0.463 3.288; O 3.990 2.111 0.797; H 4.674 1.761 0.181; H 3.153 1.900 0.306; O -2.135 3.921 -0.039; H -2.482 4.566 -0.674; H -1.209 4.201 0.129; O 3.295 -0.165 2.305; H 2.757 -0.638 1.608; H 3.645 0.629 1.845; O 0.427 -3.457 -2.684; H 0.995 -3.698 -1.932; H 1.038 -3.415 -3.461; O 3.203 -0.647 -4.476; H 3.247 -0.605 -3.473; H 2.575 0.047 -4.728; O 1.110 3.285 -2.450; H 0.548 2.699 -3.013; H 1.740 3.712 -3.048; O 0.626 4.152 0.216; H 1.502 4.418 0.587; H 0.806 3.894 -0.713; O -0.468 1.403 -3.653; H -0.126 0.524 -3.351; H -0.777 1.288 -4.563; O 3.132 4.680 1.243; H 3.578 3.816 1.066; H 3.629 5.334 0.729; O 5.434 0.680 -1.124; H 5.760 1.147 -1.907; H 4.626 0.183 -1.437; O 2.063 -3.121 -4.867; H 2.461 -2.218 -4.765; H 1.535 -3.073 -5.678"}], "run_times": ["a search by a learned potential (OrbMol-v2, with a cheap continuum), with single points and forces by B3LYP-D4 in C-PCM water in PySCF, 2 runs (37 to 38 atoms): 1,650 to 2,267 s each on 8 vCPUs (AMD EPYC).", "relaxation of the likeliest forms by B3LYP-D4 in C-PCM water, in PySCF, 4 runs (34 to 38 atoms): 235 to 1,649 s each on 16 vCPUs (AMD EPYC).", "a search by a learned potential (OrbMol-v2, with a cheap continuum), with single points by B3LYP-D4 in C-PCM water in PySCF, 2 runs (3 to 34 atoms): 18 to 1,631 s each on 8 vCPUs (AMD EPYC).", "relaxation of the likeliest forms by B3LYP-D4 in C-PCM water, in PySCF (3 atoms): 17 s on 4 vCPUs (AMD EPYC).", "vibrations by B3LYP-D4 in C-PCM water, in PySCF (3 atoms): 5 s on 4 vCPUs (AMD EPYC).", "def2-TZVPD single points in PySCF, in four functionals in SMD water, and in ωB97M-V also in C-PCM and a vacuum, 2 runs (3 to 26 atoms): 11 to 1,106 s each on 4 vCPUs (AMD EPYC).", "def2-TZVPD single points in PySCF, in four functionals in SMD water, and in ωB97M-V also in C-PCM and a vacuum, 10 runs (28 to 35 atoms): 631 to 1,708 s each on 8 vCPUs (AMD EPYC, Intel Xeon).", "vibrations by B3LYP-D4 in C-PCM water, in PySCF, 5 runs (26 to 32 atoms): 876 to 1,693 s each on 16 vCPUs (AMD EPYC).", "a search of outer waters by a learned potential (OrbMol-v2, with a cheap continuum), 4 runs (65 to 70 atoms): 1,454 to 2,334 s each on 32 vCPUs (AMD EPYC, Intel Xeon).", "relaxation with outer waters by B3LYP-D4 in C-PCM water, in PySCF, 4 runs (65 to 70 atoms): 986 to 1,824 s each on 32 vCPUs (AMD EPYC, Intel Xeon).", "def2-TZVPD single points in PySCF, in three functionals in SMD water, 3 runs (65 to 68 atoms): 1,461 to 1,942 s each on 32 vCPUs (AMD EPYC, Intel Xeon).", "vibrations with outer waters by B3LYP-D4 in C-PCM water, in PySCF, 8 runs (65 to 67 atoms): 2,909 to 4,160 s each on 32 vCPUs (AMD EPYC, Intel Xeon).", "vibrations by B3LYP-D4 in C-PCM water, in PySCF, 2 runs (34 atoms): 1,029 to 1,275 s each on 32 vCPUs (AMD EPYC, Intel Xeon).", "def2-TZVPD single points in PySCF, in three functionals in SMD water (70 atoms): 1,425 s on 60 vCPUs (Intel Xeon)."]}